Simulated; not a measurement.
{"formula": "Y2MgAu3Ga4", "space_group": "P-4m2", "property": "optical response and colour of a metal", "method": {"name": "r²SCAN", "program": "dft", "known_error": "In our tests on 21 metals, its reflectance near 633 nm missed the measured one by 4 percentage points in the median, but by 19 to 28 in copper, TiN and AuAl₂, and in an earlier test by 38 in VN."}, "notes": ["The spectrum is that of independent particles, without local fields or spin–orbit coupling. The free electrons' damping isn't calculated, but taken as 0.1 eV. The transitions between bands are smeared by 0.1 eV, and their lifetimes, which would smooth peaks and dips, are left out.", "A reflectance is a flat surface's at normal incidence, and the colour is that of its mirror reflection in daylight. They and ε are means over polarisations. The film is free-standing and has that mean ε, and the sunlight is AM1.5G. The sphere is far smaller than the wavelength, and a value for a range is a mean over photon energy. The dip is the lowest clear local minimum from 390 to 750 nm, and its place is only rough.", "r²SCAN puts the filled d bands of Au too high, so any transitions from them begin too low, in a true metal by some tenths of an eV.", "The lowest plasmon is taken as the first energy at which ε₁ rises through zero with an ε₂ under 2, or under 5 if that zero is sharp. The strongest peak of energy loss can lie far higher. Over 8 eV ε₁ often grazes zero, so the plasmon can be many eV wide, and another zero could have counted. Its energy hasn't been tested against measurement."], "values": {"unscreened_plasma_energy_of_free_electrons_eV": 5.06, "least_unscreened_plasma_energy_over_polarisations_eV": 4.21, "polarisation_of_plasmon_and_onset": "across c", "lowest_plasmon_eV": 13.35, "interband_onset_eV": null, "reflectance_percent": {"450 nm": 48, "550 nm": 51, "633 nm": 52, "650 nm": 51}, "permittivity_at_633_nm": {"ε1": -1.1, "ε2": 16}, "dip_in_reflectance": {"wavelength_nm": 410, "reflectance_percent": 47}, "interband_ε2": {"0.5 eV": 70, "0.75 eV": 35, "1 eV": 22, "1.25 eV": 17, "1.5 eV": 15, "2 eV": 16, "3 eV": 13, "5 eV": 6.4}, "plasmonic_quality_−ε1/ε2_at_633_nm": 0.07, "colour_CIELAB": {"L*": 77, "a*": 0, "b*": 3, "C*": 3}, "sunlight_absorbed_by_an_opaque_piece_percent": 39, "daylight_through_a_10_nm_film_percent": 29, "width_of_hyperbolic_range_eV": 0.0, "absorption_of_a_small_sphere_in_water_um2_per_um3": {"400 to 700 nm": 18, "700 to 1350 nm": 7.1}, "mean_interband_ε2_from_800_to_2500_nm": 28}, "structure": {"cell": {"a": 4.146, "c": 11.427}, "sites": [["Y", "2g", 0, 0.5, 0.2525], ["Mg", "1a", 0, 0, 0], ["Au", "1b", 0.5, 0.5, 0], ["Au", "2g", 0, 0.5, 0.6375], ["Ga", "1c", 0.5, 0.5, 0.5], ["Ga", "1d", 0, 0, 0.5], ["Ga", "2g", 0, 0.5, 0.8542]], "relaxed_in": "r²SCAN", "starting_structure": "a calculated one from the Alexandria database"}, "ground_state": {"method": "r²SCAN", "program": "dft", "energy_above_hull_meV_per_atom": 50, "magnetic_order": "none"}, "notes_on_the_results": {"notes": ["The free electrons' plasma energy is 5.06 eV (5.4 across c and 4.2 along c). The plasmon is given for light polarised across c, where the crystal conducts best. With the transitions between bands, the lowest plasmon lies at 13.35 eV, where that polarisation's ε₁ rises through zero and ε₂, with the free electrons' part, is 0.92.", "For light polarised across c, the ε₂ of the transitions between bands is already over 1 at 0.3 eV, the lowest energy that is looked at, so no onset is given. A clear window, in which it stays under 1 just above the plasmon, is looked for only where the plasmon lies under 5 eV.", "At 633 nm, depending on the polarisation, it reflects 53% across c and 49% along c, a contrast of 3 points by the unrounded values.", "The absorption of a small sphere of it in water has no strong, clear peak between 0.5 and 5 eV, but rises to 82 μm² per μm³ by 5 eV. The sphere's plasmon needs ε₁ near −3.5 and a small ε₂.", "From 2.20 eV to 2.77 eV, ε₁ is negative for one polarisation and positive for another, and that is the widest of several such stretches. But to count as hyperbolic it has to be larger in size than ε₂ in both, and no such range is 0.05 eV wide. Within that stretch it comes nearest at 2.52 eV, where ε is −2.8 + 13i across c and 1.9 + 15i along c."]}, "run_times": {"this_property": ["r²SCAN single point with independent-particle optics (10 atoms, 324 k-points, 162-point k-mesh for the optics, 140 bands, k·p interpolation between the k-points): 2.8 min on 4 vCPUs (Intel Xeon)."]}}